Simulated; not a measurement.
{"formula": "RbPb", "space_group": "I4_1/acd", "property": "effective masses", "method": {"name": "r²SCAN without spin–orbit coupling or phonons, as the bare bands' conductivity masses, averaged over each edge's carriers at 300 K", "program": "The DFT code and BoltzTraP2 26.3.1", "known_error": "In our tests against HSE06 with spin–orbit coupling, r²SCAN's mean masses were 8% off for the electrons of 12 semiconductors and 13% off for the holes of nine, which were mostly too light."}, "notes": ["A carrier's mass is the harmonic mean over directions.", "The distance to the next band is the least at one k-point, among the states within 0.1 eV of the edge.", "A density-of-states mass gives the effective density of states at 300 K, and can lie under the conductivity mass where a band isn't parabolic.", "Coordinates of k are in the reciprocal axes of the conventional cell."], "caution": "The crystal's structure or ground state is in some doubt; see the notes after the results.", "structure": {"origin_choice": 2, "cell": {"a": 12.009, "c": 19.638}, "sites": [["Rb", "16e", 0.1363, 0, 0.25], ["Rb", "16f", 0.1215, 0.3715, 0.125], ["Pb", "32g", 0.062, 0.1365, 0.4313]], "relaxed_in": "r²SCAN", "starting_structure": "a measured one from the Crystallography Open Database"}, "values": {"electron_mass_mₑ": 0.38, "electron_masses_by_direction_mₑ": {"in the ab plane": 0.37, "along c": 0.42}, "electron_density_of_states_mass_mₑ": 0.98, "effective_density_of_conduction_states_at_300_K_per_cm3": 2.4e+19, "conduction_bottom_at": "near k = (0.47, 0.47, 0)", "distance_to_the_next_conduction_band_eV": 0.0, "hole_mass_mₑ": 0.55, "hole_masses_by_direction_mₑ": {"in the ab plane": 0.59, "along c": 0.49}, "hole_density_of_states_mass_mₑ": 0.47, "effective_density_of_valence_states_at_300_K_per_cm3": 8.1e+18, "valence_top_at": "Γ", "distance_to_the_next_valence_band_eV": 0.21}, "ground_state": {"method": "r²SCAN", "program": "dft", "energy_above_hull_meV_per_atom": 0, "magnetic_order": "none"}, "notes_on_the_results": {"notes": ["The remaining notes are on the crystal's structure and ground state.", "Spin–orbit coupling narrows the gap in r²SCAN little, if at all. In our tests on such compounds of Pb, Bi or Po, that gap was typically 20 to 30% narrower than HSE06's, which may itself be too wide."]}, "run_times": {"this_property": ["r²SCAN single point with band energies, 6 runs (32 atoms, 16 k-points): from 15 s (bands at 12 k-points) to 3.0 min (bands at 239 k-points) on 16 vCPUs (AMD EPYC), summing to 13 min.", "BoltzTraP2, band interpolation and Boltzmann transport (32 atoms, 9 bands, 557 irreducible k-points): 7 s on 4 vCPUs (AMD EPYC).", "Together these used 3.4 vCPU-hours."]}}